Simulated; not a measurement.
{"formula": "EuO2", "space_group": "C2/m", "property": "magnetic ground state among collinear orders", "method": {"name": "r²SCAN", "program": "dft", "known_error": "On compounds whose moments are Eu's in our tests, it told rightly whether a magnet has a net moment or is an antiferromagnet in 40 of 65, gave a net moment to 25 of the 51 antiferromagnets, and gave moments to all 6 that have no magnetic order. Its competing phases and elements may have used any of our builds. Put on one zero, their energies agreed within 0.13 meV per atom in nine of ten, but about one magnetic run in fifty ended in another state."}, "notes": ["The moments are spins alone, and a site's is that within a sphere whose radius is about 0.4 of its atom's shortest bond.", "A label such as O1 counts that element's sites, in the structure's order.", "r²SCAN puts Eu's filled 4f levels too high, which narrows the gap of a compound of divalent Eu or closes it, and its volume can be 5% too small. It also binds trivalent Eu too weakly, by about 0.6 eV for each Eu atom beyond its usual error, in our test against measurement.", "Beside the open 4f shell of trivalent Ce, Eu or Yb, the gap in r²SCAN usually opens at the 4f levels, and was 4 to 8 times too narrow in our tests on five oxides."], "caution": "Some of these results are doubtful; see the notes after them.", "structure": {"cell": {"a": 6.521, "b": 3.978, "c": 6.408, "beta": 98.37}, "sites": [["Eu", "4i", 0.2032, 0, 0.2292], ["O", "4i", 0.1512, 0, 0.86], ["O", "4i", 0.4237, 0, 0.5737]], "relaxed_in": "r²SCAN", "starting_structure": "a guess, made by putting other elements into another crystal's structure, and relaxing or resizing it with learned potentials"}, "values": {"magnetic_order": "antiferromagnetic", "kind_of_order_is_decided_in_this_method": false, "net_moment_μB_per_formula_unit": 0.0, "site_moments_μB": {"Eu": [5.98, -5.98], "O1": [0.1, -0.1]}, "list_of_orders": [{"order": "the ground state's order (spins opposed in none of the Eu–Eu pairs at 3.67 Å, half at 3.97 Å and all at 4.81 Å)", "energy_meV_per_magnetic_atom": -0.9}, {"order": "parallel spins", "energy_meV_per_magnetic_atom": 0}, {"order": "spins opposed in 1/3 of the Eu–Eu pairs at 3.67 Å, 3/4 at 3.97 Å and none at 4.81 Å", "energy_meV_per_magnetic_atom": 2.8}, {"order": "spins opposed in all of the Eu–Eu pairs at 3.67 Å, half at 3.97 Å and all at 4.81 Å", "energy_meV_per_magnetic_atom": 2.8}]}, "ground_state": {"method": "r²SCAN", "program": "dft", "energy_above_hull_meV_per_atom": 0}, "notes_on_the_results": {"notes": ["By their coarse meshes of k-points, the list's energies can be several meV off.", "Its Eu has a moment of about 6 μB, which marks it as trivalent, or nearly so. The real trivalent ion has no moment in its ground state, since its orbital moment, which is left out here, cancels its spin. r²SCAN also puts its one empty majority-spin 4f level at or just above the Fermi level, which closes any real gap or makes it far too narrow.", "The magnetic order is undecided, since the lowest states are too close to rank with confidence. One of them has a net moment of 6.0 μB per formula unit, and the values are for another. Spins are parallel out to 3.82 Å, and opposed in half of the Eu–Eu pairs at 3.97 Å and in all at 4.66 Å. The spins form (001) layers 2.9 to 3.4 Å apart, two up and two down. The pairs that O bridges at over 140° are Eu–O–Eu at 4.81 Å (146°), all opposed.", "This is the lowest state found from 12 collinear starts. The list's distances and energies, per Eu, are from rougher runs with fewer k-points, on the structure relaxed from parallel spins. With the full k-points, and relaxed only where that promised a gain, this state lies 0.9 meV per Eu below parallel spins. Relaxing this order promised next to no gain, so its structure is the one to which the parallel start relaxed. The gap depends on the order: in r²SCAN and on the same k-points, another state, with a net moment of 6.0 μB per formula unit, has a gap that is 0.21 eV narrower. In the rougher runs, an opposed order at +2.8 meV per Eu has a gap in r²SCAN that is 0.32 eV wider than parallel spins'. The list leaves out further states, from +2.9 up."]}}